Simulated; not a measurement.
{"formula": "InSe", "space_group": "R3m", "property": "electric field gradients and quadrupole couplings", "method": {"name": "r²SCAN+rVV10", "program": "dft", "known_error": "In our tests on 74 crystals, 83 quadrupole couplings of various elements lay typically 10% from the measured ones, and within 25% four times in five, though small ones can be far off."}, "notes": ["The gradients are for atoms at rest. Vzz is the tensor's principal value of largest size. A coupling is the size of eQVzz/h, for the isotope's tabulated quadrupole moment Q (Stone, IAEA, INDC(NDS)-0833, 2021). A site's number counts its element's sites in the structure's order.", "Spin–orbit coupling is left out, which can move the gradients at and beside In. In our tests it moved some heavy elements' by next to nothing, and Bi's in Bi₂Se₃ by over half."], "caution": "The crystal's structure or ground state is in some doubt; see the notes after the results.", "values": {"sites": {"In1": {"Vzz_1e21_V_per_m2": -11.9, "asymmetry": 0.0, "Vzz_axis": "along c (towards a neighbouring In)", "isotope": "115In", "quadrupole_coupling_size_MHz": 221, "highest_NQR_line_MHz": 36.9}, "In2": {"Vzz_1e21_V_per_m2": -11.8, "asymmetry": 0.0, "Vzz_axis": "along c (towards a neighbouring In)", "isotope": "115In", "quadrupole_coupling_size_MHz": 221, "highest_NQR_line_MHz": 36.8}, "Se1": {"Vzz_1e21_V_per_m2": -7.12, "asymmetry": 0.0}, "Se2": {"Vzz_1e21_V_per_m2": -6.76, "asymmetry": 0.0}}}, "structure": {"cell": {"a": 4.019, "c": 25.252}, "sites": [["In", "3a", 0, 0, 0], ["In", "3a", 0, 0, 0.1103], ["Se", "3a", 0, 0, 0.2832], ["Se", "3a", 0, 0, 0.4938]], "relaxed_in": "r²SCAN+rVV10", "starting_structure": "a calculated one from the Materials Project"}, "ground_state": {"method": "r²SCAN+rVV10", "program": "dft", "energy_above_hull_meV_per_atom": 0, "magnetic_order": "none"}, "notes_on_the_results": {"notes": ["By Löwdin's projections, In1's p orbital along the axis of Vzz holds 0.70 electrons, and the two across it 0.49 each on average; In2's p orbital along the axis of Vzz holds 0.70 electrons, and the two across it 0.49 each on average. These counts move charge from anions to cations, so they compare only between sites with like neighbours, and to about 0.03 electron. They can explain a change of tens of percent in a gradient, but no smaller one.", "The remaining notes are on the crystal's structure and ground state.", "At its size, the gap in r²SCAN+rVV10 is typically 20 to 40% too narrow, by our tests, and can be under half the real one."]}, "run_times": {"this_property": ["r²SCAN+rVV10 single point with electric field gradients (4 atoms, 392 k-points): 17 s on 4 vCPUs (AMD EPYC).", "r²SCAN+rVV10 single point (4 atoms, 392 k-points): 9 s on 4 vCPUs (AMD EPYC).", "Together these used 1.7 vCPU-minutes."]}}